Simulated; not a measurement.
{"title": "On fluorinated monoclinic ZrO₂(-111), with 18.0 F per nm², one Zr atom takes 3 CF₃COO in exchange for the surface's halide", "sort": "ligand exchange", "process": "A model of a step in thermal atomic layer etching. Materials and reagents are varied systematically, so this pair needn't be a known or workable etch.", "surface": "fluorinated monoclinic ZrO₂(-111), with 18.0 F per nm². The reacting atom is one of the top Zr atoms, chosen for its bonds to F. As prepared it has 5 F and 3 O as neighbours, of which 1 F is terminal. But the starting surface here is a rebuilt form that a search found, 0.85 eV below the prepared one in r²SCAN+rVV10, in which the Zr atom has already come out onto the surface, 6.4 Å from its site, and has 6 F as neighbours. An O and an F have also traded sites 8 Å from that atom, which gives 0.2 eV of that gain.", "notation": "Each energy is that of its equation's right side less the left, so it's negative where energy is released. What isn't in square brackets is a gas.", "series": [{"series": "On fluorides and fluorinated surfaces, a metal atom takes 3 CF₃COO in exchange for the surface's halide", "what_changes": "the surface", "here": "fluorinated monoclinic ZrO₂(-111), with 18.0 F per nm²"}, {"series": "On fluorinated monoclinic ZrO₂(-111), with 18.0 F per nm², one Zr atom takes 3 of an anionic ligand in exchange for the surface's halide", "what_changes": "the ligand", "here": "CF₃COO"}, {"series": "On fluorinated monoclinic ZrO₂(-111), with 18.0 F per nm², one Zr atom takes one CF₃COO after another", "what_changes": "their number", "here": 3}], "method": {"slab": "The slab was cut from the bulk crystal, with 3 trilayers, of which the lowest is held. Some of the top layer's O were each exchanged for two F, at places that were sought with the learned potential PET-MAD and ranked in r²SCAN+rVV10. That layer is an oxyfluoride, with about a quarter of the F below the surface. Its back has the same ending, which is held too. For this record DFT relaxed all but the 48 held atoms of the slab's 132 (Zr₃₆O₄₈F₄₈), in a periodic cell of 11.97 by 12.18 Å at 114° (1.33 nm²) that is 30 Å high.", "dft": "Plane-wave PAW DFT in our DFT code, with a cutoff of 570 eV (around which the plane waves fade out), the Γ point alone, Gaussian smearing of 0.02 eV and a dipole correction. Each gas is one molecule in a box, at the same cutoff. Structures were converged on r²SCAN+rVV10's own forces, to 0.03 eV/Å unless a doubt says otherwise, by our optimiser, in which a learned potential only chooses the next point. Each energy is then a single point with a search for lower electronic states, magnetic ones included. The values in HSE06-D3(BJ), rev-vdW-DF2, RPBE and ωB97M-V are such single points on r²SCAN+rVV10's structures, and not those methods' own minima or saddles. RPBE has no dispersion term, so can put a state that dispersion binds, as it does a large adsorbed molecule, far too high.", "search": "Each changed surface was searched with the potential PET-MAD-S 1.6, learned from r²SCAN without spin, with D3(BJ) added, in 528 to 768 relaxations from random starts, short hot dynamics, ligands placed anew and hops of anions. Only forms in which every ligand is whole and bonded to the reacting atom, and no other metal atom has moved by over 1.6 Å, were counted. Those counts include a deeper search, from new starts and with more moves of anions, for the starting surface, the surface with 2 CF₃COO on its Zr atom and 2 F fewer, the surface with 3 CF₃COO on its Zr atom and 3 F fewer and the surface without its Zr atom and 4 F. The prepared surface stays the start unless DFT puts another form over 0.1 eV lower. For the surface with 3 CF₃COO on its Zr atom and 3 F fewer, DFT also relaxed a form that was found from another start, or on the matching slab of Hf. A further search began from a form of the state before that DFT had relaxed. The vacancy was also searched without the limit on moves, which found nothing over 0.1 eV below the given form. More starts were then made from these states' forms and their relatives' (with other ligands, or more or fewer, on this slab or a like one), and most were first relaxed and ranked with a second learned potential. Such a start led DFT to the given form of [the starting surface], [the surface with 2 CF₃COO on its Zr atom and 2 F fewer], [the surface with 3 CF₃COO on its Zr atom and 3 F fewer] and [the surface without its Zr atom and 4 F]. This record's counts and times leave out that ranking, and the starts that weren't kept. Molecules' shapes and spins were searched with the learned potential OrbMol-v2. DFT relaxed the lowest one or few of each, and its own lowest is given. A lower form may exist."}, "known_errors": ["This sort missed our check against the temperatures at which chlorosilanes and TiCl₄ begin to etch fluoride powders, which tests only an order. Over 17 cases, the energy of an atom's whole removal from one flat face in r²SCAN+rVV10 put 28 of 38 like pairs (74%) in the measured order, where the mark was 75% and chance gives 50%. Those cases rest on seven slabs, and no other ligand or sort of surface was tested.", "A search with twice the effort and another seed led DFT to a form of one of the changed surfaces over 0.1 eV lower in 11 of 46 repeated cases (by up to 1.33 eV). Those repeats were made without any deeper search. On halides, slabs with 1.5 to 2.1 times the atoms changed 12 cases' energies by 0.076 eV on average (2.1% of their mean size), and by at most 0.22. VASP, on the same structures and where it found the same total moments, changed 26 cases' energies by 0.035 eV on average (1.3% of their mean size), and by at most 0.18. A finer k-mesh changed 24 cases' energies by 0.007 eV on average (0.2% of their mean size), and by at most 0.08.", "With two or more ligands on the atom, one search alone can miss a far lower form. ", "Molecules and crystals passed our check of the changes between like cases, against measured or tabulated enthalpies, which include the vibrations that these energies lack. r²SCAN+rVV10's mean errors, with their shares of the enthalpies' mean size, were 0.17 eV (5%) for 19 sublimations of halides, 0.10 eV (9%) for 13 gaseous dimers and adducts, 0.31 eV (33%) for 9 gas reactions that each exchange two to four F for Cl (half of it from InF₃ alone) and 0.33 eV (35%) for 4 reactions that form gaseous acetylacetonates. In the first two groups its values mostly lie above the enthalpies. On r²SCAN+rVV10's structures the four shares were 4, 8, 50 and 52% in HSE06-D3(BJ); 11, 10, 39 and 46% in rev-vdW-DF2; 43, 42, 41 and 53% in RPBE; 4, 5, 35 and 24% in ωB97M-V.", "Energies are electronic ones, extrapolated to no smearing, with no zero-point, thermal or entropy terms and no spin–orbit coupling. They hold for this slab and coverage, and the slab's size wasn't varied for this case.", "These are differences between minima. No barrier was calculated, nor any decomposition of the ligands, and each gas is the one written molecule, though some would condense or form larger ones."], "doubts": ["Some of these results are doubtful; see the notes after them."], "values": [{"quantity": "energy to take up the last ligand from its acid", "definition": "[the surface with 2 CF₃COO on its Zr atom and 2 F fewer] + CF₃COOH → [the surface with 3 CF₃COO on its Zr atom and 3 F fewer] + HF", "eV": {"r²SCAN+rVV10": -0.33, "HSE06-D3(BJ)": -0.08, "rev-vdW-DF2": -0.12, "ωB97M-V": -0.39}}, {"quantity": "energy for the atom to leave with its ligands", "definition": "[the surface with 3 CF₃COO on its Zr atom and 3 F fewer] → [the surface without its Zr atom and 4 F] + ZrF(CF₃COO)₃", "eV": {"r²SCAN+rVV10": 4.12, "HSE06-D3(BJ)": 3.92, "rev-vdW-DF2": 3.2, "RPBE": -0.05, "ωB97M-V": 4.36}, "agreement": "The 4 methods with dispersion agree on the sign, and span 1.16 eV, or 28% of r²SCAN+rVV10's value. RPBE, without dispersion, has the opposite sign to r²SCAN+rVV10."}, {"quantity": "energy for the atom to leave as its plain halide", "definition": "[the starting surface] → [the surface without its Zr atom and 4 F] + ZrF₄", "eV": {"r²SCAN+rVV10": 2.66, "HSE06-D3(BJ)": 2.46, "rev-vdW-DF2": 2.09, "RPBE": 0.89, "ωB97M-V": 2.71}, "agreement": "The 4 methods with dispersion agree on the sign, and span 0.62 eV, or 23% of r²SCAN+rVV10's value. RPBE, without dispersion, has the same sign as r²SCAN+rVV10."}, {"quantity": "energy of the whole removal from this site", "definition": "[the starting surface] + 3 CF₃COOH → [the surface without its Zr atom and 4 F] + ZrF(CF₃COO)₃ + 3 HF", "eV": {"r²SCAN+rVV10": 3.2, "HSE06-D3(BJ)": 3.11, "rev-vdW-DF2": 2.84, "RPBE": 2.22, "ωB97M-V": 3.23}, "agreement": "The 4 methods with dispersion agree on the sign, and span 0.39 eV, or 12% of r²SCAN+rVV10's value. RPBE, without dispersion, has the same sign as r²SCAN+rVV10."}], "notes": ["With 2 CF₃COO, 1 of the surface's own O has changed site. That state's energy includes this, on which the methods can differ much.", "With 2 CF₃COO, the Zr atom has moved 6.0 Å from its place in the rebuilt surface.", "With 3 CF₃COO, 1 of the surface's own O has changed site. That state's energy includes this, on which the methods can differ much.", "With 3 CF₃COO, the Zr atom has moved 5.8 Å from its place in the rebuilt surface."], "states": {"about": "All of these are r²SCAN+rVV10's, unless a key names another method. An atom's number is its place in the cell, and a bonded neighbour is any atom within about 1.3 times the sum of the covalent radii. A slab's gap and edges are those of the whole thin slab at its k-points, surface states and underside included, so they aren't the material's own. Where a molecule has no bound empty level, its LUMO is a state of its box. The dipole is the whole cell's, and is positive where its positive end is on top. Numbers differ from state to state. Positions are those of the reacting atom, its ligands and their bonded neighbours, or of the atoms around a vacancy, with the vacuum along +z.", "each": [{"state": "the starting surface", "formula": "Zr₃₆O₄₈F₄₈", "other_starts_relaxed_by_dft_lie_higher_by_eV": [0.19, 0.33, 0.33, 0.37, 0.37, 0.43, 0.43, 0.85], "bonded_neighbours_Å": {"Zr112": "F128 1.89, F131 1.89, F95 1.90, F124 2.22, F130 2.22, F127 2.24"}, "bonds_that_tie_it_to_the_surface_Å": {"Zr112": [2.22, 2.22, 2.24]}, "bader_charges_e": {"Zr112": 2.82}, "gap_eV": {"r²SCAN+rVV10": 4.6, "HSE06-D3(BJ)": 5.74}, "band_edges_from_the_vacuum_eV": {"r²SCAN+rVV10": {"highest_filled": -9.79, "lowest_empty": -5.18}, "HSE06-D3(BJ)": {"highest_filled": -10.65, "lowest_empty": -4.91}}, "dipole_e_Å": -0.2, "positions_Å": "F95 0.27 -3.77 18.82; Zr112 -0.48 -2.16 18.16; F124 -1.20 -0.70 16.65; F127 0.88 -2.41 16.40; F128 -1.99 -1.82 19.26; F130 -1.85 -3.40 16.92; F131 0.73 -0.84 18.77"}, {"state": "the surface with 2 CF₃COO on its Zr atom and 2 F fewer", "formula": "Zr₃₆C₄O₅₂F₅₂", "other_starts_relaxed_by_dft_lie_higher_by_eV": [0.05, 0.36, 0.42, 0.42, 0.57, 1.36, 1.42, 1.46, 1.47], "bonded_neighbours_Å": {"Zr111": "F129 1.88, F124 1.89, F127 2.14, F117 2.21, O131 2.10, O138 2.12"}, "bonds_that_tie_it_to_the_surface_Å": {"Zr111": [2.14, 2.21]}, "ligands'_bonds_to_metal_atoms_Å": ["CF₃COO: O131–Zr111 2.10, O137–Zr103 2.16", "CF₃COO: O138–Zr111 2.12, O144–Zr104 2.16"], "rise_from_its_starting_place_Å": -0.25, "bader_charges_e": {"Zr111": 2.82, "O131": -1.27, "O137": -1.26, "O138": -1.26, "O144": -1.26, "sum over the ligands": -1.39}, "gap_eV": {"r²SCAN+rVV10": 4.62, "HSE06-D3(BJ)": 5.77}, "dipole_e_Å": 0.02}, {"state": "the surface with 3 CF₃COO on its Zr atom and 3 F fewer", "formula": "Zr₃₆C₆O₅₄F₅₄", "other_starts_relaxed_by_dft_lie_higher_by_eV": [0.15, 0.33, 0.41, 0.46, 0.47, 0.56, 1.74, 1.88, 1.93, 2.02], "bonded_neighbours_Å": {"Zr111": "F128 1.89, F126 2.06, F117 2.13, O136 2.08, O143 2.08, O150 2.09"}, "bonds_that_tie_it_to_the_surface_Å": {"Zr111": [2.06, 2.13]}, "ligands'_bonds_to_metal_atoms_Å": ["CF₃COO: O130–Zr103 2.20, O136–Zr111 2.08", "CF₃COO: O137–Zr102 2.22, O143–Zr111 2.08", "CF₃COO: O144–Zr104 2.20, O150–Zr111 2.09"], "rise_from_its_starting_place_Å": -0.37, "bader_charges_e": {"Zr111": 2.84, "O130": -1.26, "O136": -1.26, "O137": -1.26, "O143": -1.26, "O144": -1.25, "O150": -1.26, "sum over the ligands": -2.08}, "gap_eV": {"r²SCAN+rVV10": 4.39, "HSE06-D3(BJ)": 5.58}, "band_edges_from_the_vacuum_eV": {"r²SCAN+rVV10": {"highest_filled": -8.95, "lowest_empty": -4.56}, "HSE06-D3(BJ)": {"highest_filled": -9.81, "lowest_empty": -4.23}}, "dipole_e_Å": 0.36, "positions_Å": "Zr102 -1.83 -0.17 14.76; Zr103 4.61 3.35 14.66; Zr104 -1.27 7.05 14.71; Zr111 0.95 3.44 17.79; F117 0.72 2.54 15.87; F126 1.89 4.76 16.53; F128 1.22 4.17 19.51; O130 4.69 3.27 16.86; C131 4.11 2.73 17.81; C132 4.97 2.26 19.00; F133 4.39 1.29 19.69; F134 6.17 1.85 18.59; F135 5.14 3.32 19.81; O136 2.86 2.60 17.93; O137 -0.90 0.14 16.75; C138 -0.36 0.48 17.81; C139 0.03 -0.61 18.84; F140 -0.47 -1.79 18.51; F141 1.36 -0.68 18.89; F142 -0.43 -0.26 20.05; O143 -0.07 1.66 18.17; O144 -0.80 6.84 16.85; C145 -1.09 5.93 17.64; C146 -2.15 6.24 18.74; F147 -2.20 7.54 18.99; F148 -3.34 5.84 18.29; F149 -1.86 5.59 19.86; O150 -0.67 4.75 17.61"}, {"state": "CF₃COOH", "formula": "C₂HO₂F₃", "bonded_neighbours_Å": {"H1": "O2 0.97"}, "bader_charges_e": {"H1": 0.61, "O8": -1.18}}, {"state": "HF", "formula": "HF", "bonded_neighbours_Å": {"H1": "F2 0.92"}, "bader_charges_e": {"H1": 0.72, "F2": -0.72}}, {"state": "the surface without its Zr atom and 4 F", "formula": "Zr₃₅O₄₈F₄₄", "other_starts_relaxed_by_dft_lie_higher_by_eV": [0.06, 0.09, 0.1, 0.12, 0.15, 1.17, 1.21, 1.3, 1.33, 1.37], "bonded_neighbours_Å": {"F123": "Zr105 1.89", "F126": "Zr111 1.89", "F121": "Zr102 1.89", "Zr105": "F123 1.89, F99 2.23, O92 2.12, O109 2.15, O89 2.19, O86 2.23, O79 2.25", "F124": "Zr106 1.90", "Zr112": "F127 1.88, F117 2.12, F100 2.24, F114 2.41, O85 2.06, O109 2.15, O89 2.16", "Zr106": "F124 1.90, F119 2.19, O88 2.11, O108 2.13, O85 2.16, O91 2.25, O80 2.30"}, "gap_eV": {"r²SCAN+rVV10": 4.55, "HSE06-D3(BJ)": 5.69}, "dipole_e_Å": 0.01, "positions_Å": "Zr105 8.45 9.46 14.56; Zr106 14.61 13.20 14.60; Zr112 11.37 10.92 15.24; F121 5.50 10.90 16.69; F123 8.24 9.57 16.44; F124 14.81 12.93 16.47; F126 4.81 7.33 17.01"}, {"state": "ZrF(CF₃COO)₃", "formula": "ZrC₆O₆F₁₀", "other_starts_relaxed_by_dft_lie_higher_by_eV": [0.07], "bonded_neighbours_Å": {"Zr1": "F2 1.88, O23 2.18, O9 2.19, O16 2.20, O3 2.25, O17 2.25, O10 2.25, C18 2.55, C4 2.55, C11 2.55"}, "bader_charges_e": {"Zr1": 2.72, "F2": -0.66, "O3": -1.21, "O9": -1.21, "O10": -1.23, "O16": -1.2, "O17": -1.21, "O23": -1.21}, "homo_lumo_gap_eV": {"r²SCAN+rVV10": 5.27, "HSE06-D3(BJ)": 6.66}, "positions_Å": "Zr1 10.30 9.21 10.83; F2 11.31 7.94 11.79; O3 9.73 10.40 12.64; C4 8.59 9.86 12.61; C5 7.55 10.17 13.69; F6 7.53 9.15 14.57; F7 7.84 11.29 14.34; F8 6.34 10.29 13.15; O9 8.30 9.03 11.70; O10 9.84 11.16 9.81; C11 11.00 11.56 10.12; C12 11.42 12.98 9.71; F13 10.62 13.87 10.31; F14 11.30 13.12 8.39; F15 12.68 13.23 10.06; O16 11.79 10.82 10.77; O17 11.30 8.80 8.86; C18 10.29 8.13 8.52; C19 10.22 7.45 7.14; F20 9.17 7.91 6.46; F21 11.32 7.67 6.44; F22 10.08 6.13 7.31; O23 9.30 8.02 9.30"}, {"state": "ZrF₄", "formula": "ZrF₄", "bonded_neighbours_Å": {"Zr1": "F5 1.90, F3 1.90, F2 1.90, F4 1.90"}, "bader_charges_e": {"Zr1": 2.75, "F5": -0.69}}]}, "notes_on_the_results": {"doubts": ["In the surface with 2 CF₃COO on its Zr atom and 2 F fewer, 5 atoms that lay over 6 Å from the site have moved by over 0.9 Å, so its energy includes a wider rearrangement, and may depend on the cell."]}, "run_times": ["r²SCAN+rVV10 relaxation in our DFT code, with the learned potential PET-MAD choosing the steps, 60 runs (127 to 150 atoms): 41 to 914 s each on 16 vCPUs (AMD EPYC, AMD EPYC 9755, Intel Xeon).", "r²SCAN+rVV10 single point in our DFT code, with a search for lower electronic states, 60 runs (127 to 150 atoms): 79 to 476 s each on 16 vCPUs (AMD EPYC, AMD EPYC 9755, Intel Xeon, Intel Xeon 6975P-C, Intel Xeon Platinum 8259CL, Intel Xeon Platinum 8488C).", "search for low forms with the learned potential PET-MAD and D3(BJ), 15 runs (127 to 150 atoms): 1,073 to 5,855 s each on 16 vCPUs (AMD EPYC, Intel Xeon).", "search for low forms with the learned potential PET-MAD and D3(BJ), 2 runs (132 atoms): 2,909 to 4,368 s each on 32 vCPUs (AMD EPYC, Intel Xeon).", "rev-vdW-DF2 single point in our DFT code, with a search for lower electronic states, 5 runs (127 to 150 atoms): 92 to 160 s each on 16 vCPUs (AMD EPYC 9755).", "RPBE single point in our DFT code, with a search for lower electronic states, 5 runs (127 to 150 atoms): 79 to 127 s each on 16 vCPUs (AMD EPYC 9755).", "HSE06-D3(BJ) single point in our DFT code, with a search for lower electronic states, 5 runs (127 to 150 atoms): 18 to 23 s each on one H100.", "ωB97M-V single point in our DFT code, with a search for lower electronic states, 5 runs (127 to 150 atoms): 46 to 70 s each on one H100.", "search for a molecule's low forms with the learned potential OrbMol-v2, 4 runs (2 to 23 atoms): 13 to 46 s each on 8 vCPUs (AMD EPYC, Intel Xeon).", "r²SCAN+rVV10 relaxation of a molecule in our DFT code, with the learned potential OrbMol-v2 choosing the steps, 5 runs (2 to 23 atoms): 12 to 121 s each on 16 vCPUs (AMD EPYC, Intel Xeon).", "r²SCAN+rVV10 single point of a molecule in our DFT code, with a search for lower electronic states, 3 runs (2 to 8 atoms): 32 to 44 s each on 8 vCPUs (AMD EPYC).", "rev-vdW-DF2 single point of a molecule in our DFT code, with a search for lower electronic states, 3 runs (2 to 8 atoms): 18 to 27 s each on 8 vCPUs (AMD EPYC).", "RPBE single point of a molecule in our DFT code, with a search for lower electronic states, 3 runs (2 to 8 atoms): 9 to 14 s each on 8 vCPUs (AMD EPYC).", "HSE06-D3(BJ) single point of a molecule in our DFT code, with a search for lower electronic states, 2 runs (5 to 8 atoms): 12 to 15 s each on one H200.", "ωB97M-V single point of a molecule in our DFT code, with a search for lower electronic states, 2 runs (5 to 8 atoms): 14 to 19 s each on one H200.", "HSE06-D3(BJ) single point of a molecule in our DFT code, with a search for lower electronic states (2 atoms): 19 s on 8 vCPUs (AMD EPYC).", "ωB97M-V single point of a molecule in our DFT code, with a search for lower electronic states (2 atoms): 66 s on 8 vCPUs (AMD EPYC).", "r²SCAN+rVV10 single point of a molecule in our DFT code, with a search for lower electronic states, 2 runs (23 atoms): 61 to 224 s each on 16 vCPUs (AMD EPYC, Intel Xeon).", "rev-vdW-DF2 single point of a molecule in our DFT code, with a search for lower electronic states (23 atoms): 60 s on 16 vCPUs (Intel Xeon).", "RPBE single point of a molecule in our DFT code, with a search for lower electronic states (23 atoms): 24 s on 16 vCPUs (AMD EPYC).", "HSE06-D3(BJ) single point of a molecule in our DFT code, with a search for lower electronic states (23 atoms): 226 s on 16 vCPUs (Intel Xeon).", "ωB97M-V single point of a molecule in our DFT code, with a search for lower electronic states (23 atoms): 307 s on 16 vCPUs (AMD EPYC)."]}